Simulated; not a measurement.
{"formula": "KTlTaCl6", "space_group": "P-31c", "property": "a calculation that gave no result", "of": {"calculation": "magnetocrystalline anisotropy", "settings": {"functional": "r2SCAN", "self-consistent": false}}, "method": {"name": "magnetocrystalline anisotropy, for the crystal as relaxed in r²SCAN+rVV10", "program": "dft"}, "notes": ["The remaining notes are on the crystal's structure and ground state.", "Without a U, the gap in r²SCAN+rVV10 of a compound with moments on an open d shell can be several times too narrow.", "The magnetic orders were compared without spin–orbit coupling, which is strong on Ta, and can change which is lowest.", "r²SCAN+rVV10 can choose the wrong magnetic order, or give one to a crystal that really has none."], "caution": "The crystal's structure or ground state is in some doubt; see the notes after the results.", "structure": {"cell": {"a": 7.513, "c": 11.127}, "sites": [["K", "2b", 0, 0, 0], ["Tl", "2c", "1/3", "2/3", 0.25], ["Ta", "2d", "2/3", "1/3", 0.25], ["Cl", "12i", 0.0738, 0.4021, 0.6246]], "relaxed_in": "r²SCAN+rVV10", "starting_structure": "a calculated one from the Alexandria database"}, "ground_state": {"method": "r²SCAN+rVV10", "program": "dft", "energy_above_hull_meV_per_atom": 73, "magnetic_order": "ferromagnetic", "kind_of_order_is_decided_in_this_method": false}, "notes_on_the_results": {"notes": ["The anisotropy is not settled, since second variation couldn't be solved, and self-consistent runs alone aren't made for an order of so low a symmetry. The finest k-mesh has 30 points, with a smearing of 0.05 eV.", "The remaining notes are on the crystal's structure and ground state.", "The magnetic order is undecided, since the lowest states are too close to rank with confidence.", "The gap depends on the order: in r²SCAN+rVV10 and on the same k-points, another state, with opposed spins and no net moment, has a gap that is 0.09 eV wider.", "A distortion to a lower symmetry strains the crystal by up to 0.4% and shifts atoms by up to 0.07 Å, which is averaged out in the structure that is given."]}, "run_times": {"this_calculation": ["r²SCAN single point with force-theorem magnetic anisotropy, stopped by an error (18 atoms, 30 k-points, spin-polarised): 31 s on 16 vCPUs (AMD EPYC).", "r²SCAN single point (18 atoms, 30 k-points, spin-polarised): 12 s on 16 vCPUs (AMD EPYC).", "pymatgen, Ewald sums of magnetic dipoles: 2 s on 4 vCPUs (AMD EPYC).", "Together these used 12 vCPU-minutes."]}}